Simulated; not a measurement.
{"formula": "SrAgAsO4", "space_group": "Cmcm", "property": "point defect", "of": {"defect": "O vacancy", "site": ["O", "8f", 0, 0.2521, 0.5593]}, "method": {"name": "HSE06 supercell at one k-point, with the atoms held where r²SCAN left them after a search in PBEsol, and corrected for its size", "program": "VASP 6.6.1, with our DFT code for the band gap and the permittivities, and pydefect 0.10.1 for the correction", "known_error": "Seven anion vacancies' levels were 0.5 eV from measured ones on average."}, "notes": ["The remaining notes are on the crystal's structure and ground state.", "r²SCAN puts Cu's and Ag's filled d levels too high, so such a compound's gap is typically 0.8 to 1.5 eV too narrow, and can close."], "caution": "Some of these results are doubtful; see the notes after them.", "values": {"host_band_gap_eV": 3.12, "stable_charges": null, "transition_levels": [{"charges": "+2/0", "above_valence_band_eV": null, "below_conduction_band_eV": null}]}, "structure": {"cell": {"a": 6.1, "b": 9.677, "c": 7.206}, "sites": [["Ag", "4c", 0, 0.3146, 0.25], ["Sr", "4a", 0, 0, 0], ["As", "4c", 0, 0.647, 0.25], ["O", "8f", 0, 0.2521, 0.5593], ["O", "8g", 0.2231, 0.541, 0.25]], "relaxed_in": "r²SCAN", "starting_structure": "a calculated one, made by putting other elements into a structure from the Materials Project or the Crystallography Open Database and relaxing it with the learned potential PET-OMat"}, "ground_state": {"method": "r²SCAN", "program": "our DFT code", "energy_above_hull_meV_per_atom": 37, "magnetic_order": "none"}, "notes_on_the_results": {"notes": ["Charges from +2 to 0 were calculated, in a supercell of 84 atoms whose images lie 9.7 Å apart. There, at one mean-value k-point, away from Γ, VASP relaxed six defect structures with PBEsol, and then, with r²SCAN, the best at each charge that the defect held. A relaxation stops, often at its first step in the second functional, once it is predicted to gain under 4 meV more in the first or 8 meV in the second, and that gain is counted. One that runs out of steps may have up to 50 meV left. The size correction (after Kumagai and Oba) uses a static permittivity of 7.4 to 13.7 by axis. Of two sites it is on the one that is lowest at a charge of +2, by 0.77 eV in PBEsol. Its other charges were started only there, and on another site its levels may differ.", "VASP then ran HSE06 on two of the defect's structures and on the perfect cell, with the atoms held. Those are the states that were stable in r²SCAN or might become so, and the hybrid hasn't tested any other charge. The valence-band top is the perfect cell's highest level, moved by r²SCAN's step from its k-point to the true top, and the gap of 3.1 eV is HSE06's by our DFT code.", "A carrier is widely spread in the hybrid. In so small a cell its exchange with itself and the size correction then make its level too deep, so that isn't settled.", "As the Fermi level rises through the gap, the defect's charge seems to go from +2 to 0. (+2/0) isn't settled, and came out 0.28 eV above the valence-band top and 2.85 eV below the conduction-band bottom. It takes more than one electron at once, and there the charge +1 lies at most 0.28 eV higher (which is what a free hole adds to the charge of 0), so the size of any negative U isn't known. No negative state was found to be stable in the gap.", "Counting from the valence-band top, the study from r²SCAN's energies, in the same gap, has no level in the gap.", "At a charge of +2, its nearest As (at first 1.69 Å away) moves by under 0.05 Å on average. At a charge of 0, its nearest As (at first 1.69 Å away) moves about 0.3 Å inwards.", "At a charge of +2, HSE06 leaves a force of 1.5 eV/Å, net of any in the perfect cell, on an atom, so that state might gain up to some tenths of an eV by relaxing. At a charge of +2 a carrier has a wide orbital, which in so small a cell gains up to 0.10 eV too much by exchange with itself, so it may be bound that much less.", "No run was made at a negative charge, since the search stops where PBEsol shows no level of the defect's own for more electrons, so such a state isn't ruled out. That near the valence-band top, and at so high a charge, (+2/0) may not lie in the gap at all, given the error of the correction for the cell's size.", "The study in r²SCAN has these doubts, which the hybrid hasn't tested. At a charge of +2, the As that has lost its O may regain a fourth bond by sharing an anion from nearby. Two thirds of such vacancies relaxed to that form in our runs, but no starting structure had it, and this one may have missed it. Of eight that missed it and were repeated in a larger supercell, two reached it there, in zircon-type YVO₄ and ScVO₄, and their energies fell by 1.7 and 1.0 eV. So here the energy at +2 may be too high, and a level too low or missing.", "HSE06 often makes so wide a gap too narrow, by a few tenths of an eV or, in the widest, by over 2 eV, so levels may lie further from one edge or both than is given, and one just inside the true gap may be missed."]}, "run_times": {"this_property": ["Our DFT code, r²SCAN single point (14 atoms, 48 k-points): 7 s on 4 vCPUs (Intel Xeon).", "Our DFT code, HSE06 single point with band energies (14 atoms, 48 k-points, bands at 3 k-points): 52 s on 16 vCPUs (AMD EPYC).", "Our DFT code, r²SCAN single point with band energies (14 atoms, 90 k-points, bands at 4 k-points): 12 s on 4 vCPUs (Intel Xeon).", "Our DFT code, r²SCAN DFPT Γ-point phonons, permittivity and Born charges with their ground state (14 atoms, 72 k-points, further k-points of its own for the field's response): 6.0 min on 4 vCPUs (AMD EPYC 7R43).", "pydefect, finite-size charge corrections, 8 runs: 2 to 4 s each on 4 vCPUs, summing to 20 s.", "Its runs, timed or not, include those on the perfect crystal, and the semilocal search for the defect's structures."]}}